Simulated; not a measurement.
{"formula": "Na2SrPbCl6", "space_group": "R3", "property": "refractive index and optical absorption", "method": {"name": "r²SCAN with spin–orbit coupling, by independent particles, with the shift that would give HSE06's gap without the coupling, and without excitons, local fields or phonons", "program": "dft", "known_error": "In our tests it missed 15 measured gaps of compounds of Tl, Pb or Bi by 0.4 eV on average, mostly too low, and eight refractive indices were 4% too high."}, "notes": ["Each transition is smeared by 0.1 eV, which limits how well an onset is placed.", "In our tests on five halides of Tl or Pb, HSE06's gap with the coupling was 0.4 to 1.0 eV narrower than the measured one.", "The remaining notes are on the crystal's structure and ground state.", "Without spin–orbit coupling, the gap in r²SCAN+rVV10 of a halide of Tl or Pb is typically about 10% too narrow.", "With spin–orbit coupling a gap in r²SCAN+rVV10 is usually too narrow, so it needn't be nearer the real one than the gap without."], "values": {"refractive_index_at_long_wavelengths": 1.76, "electronic_permittivity": 3.1, "refractive_index_at_589_nm": 1.8, "refractive_index_at_589_nm_by_polarisation": {"across c": 1.81, "along c": 1.79}, "birefringence_at_long_wavelengths": 0.022, "birefringence_at_589_nm": 0.025, "abbe_number": 25, "onset_of_direct_absorption_at_1_per_μm_eV": 4.61, "onset_above_band_gap_eV": 0.0, "onset_of_direct_absorption_at_10_per_μm_eV": 4.63, "direct_absorption_at_589_nm_per_μm": 0, "efficiency_of_an_ideal_solar_cell_0.5_μm_thick_by_direct_absorption_percent": 0.0}, "structure": {"cell": {"a": 7.16, "c": 18.782}, "sites": [["Na", "3a", 0, 0, 0], ["Na", "3a", 0, 0, 0.4998], ["Sr", "3a", 0, 0, 0.2036], ["Pb", "3a", 0, 0, 0.7036], ["Cl", "9b", 0.0208, 0.7122, 0.5989], ["Cl", "9b", 0.0259, 0.3113, 0.0979]], "relaxed_in": "r²SCAN+rVV10", "starting_structure": "a calculated one from the Alexandria database"}, "ground_state": {"method": "r²SCAN+rVV10", "program": "dft", "energy_above_hull_meV_per_atom": 50, "magnetic_order": "none"}, "notes_on_the_results": {"notes": ["Every transition is moved up by 0.57 eV, which without the coupling would make the least direct gap 5.30 eV, as in HSE06. The coupling narrows r²SCAN's least direct gap by 0.68 eV, to 4.04 eV, which the shift makes 4.61 eV. It narrows r²SCAN's band gap by 0.68 eV, and the same change turns the 5.30 eV in HSE06 into 4.61 eV.", "All polarisations reach 1 per μm together, at 4.61 eV.", "Up to 12 eV, the mean ε₂, smoothed by 0.1 eV, has 6 peaks, of which the lowest in energy and the most prominent are 3.1 at 4.8 eV, 3.5 at 6.2 eV, 3.6 at 7.4 eV and 2.4 at 8.6 eV.", "Without the coupling, by the same functional and shift, absorption would reach 1 per μm at 5.30 eV, which is at its band gap of 5.30 eV; the spread between polarisations would be 0.20 eV; the index at 589 nm would be 1.78; the Abbe number would be 30.0; a film's efficiency would be 0.0%."]}, "run_times": {"this_property": ["r²SCAN single point, 2 runs (10 atoms): 17 s (50 k-points) and 37 s (162 k-points) on 4 vCPUs (Intel Xeon).", "r²SCAN single point with band energies, 2 runs (10 atoms, 50 k-points): 22 s (bands at 40 k-points) and 27 s (bands at 18 k-points) on 4 vCPUs (Intel Xeon).", "HSE06 single point with band energies (10 atoms, 25 k-points, bands at 4 k-points): 16 s on 16 vCPUs (AMD EPYC).", "r²SCAN+SOC single point with band energies (10 atoms, 50 k-points, with a search for the band edges over many further k-points): 24 s on 16 vCPUs (Intel Xeon).", "r²SCAN+SOC single point with independent-particle optics (10 atoms, 98 k-points, 2,646-point k-mesh for the optics, 194 bands): 12 min on 16 vCPUs (Intel Xeon).", "r²SCAN single point with independent-particle optics (10 atoms, 98 k-points, 2,646-point k-mesh for the optics, 97 bands): 99 s on 16 vCPUs (Intel Xeon).", "r²SCAN single point with independent-particle optics (10 atoms, 4×4×4 k-mesh, 97 bands, k·p interpolation between the k-points): 91 s on 4 vCPUs (Intel Xeon).", "Together these used 3.9 vCPU-hours."]}}